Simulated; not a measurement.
{"material": "amorphous SiO₂/largely crystalline HfO₂ with an oxide layer of 50% Dy and 50% Zr, at 3.6×10¹⁴ cations/cm²", "family": "thinner and thicker dipole layers between amorphous silica and largely crystalline hafnia", "design": {"dopant": "Dy", "codopant": "Zr", "share": 50, "cations": 4}, "added_cations_1e14_per_cm2": {"Dy": 1.81, "Zr": 1.81}, "method": "Learned potentials made this structure. NEP89 quenched the two films, and PET-MAD relaxed them, and then, with every mass set to 25 u, melted the middle of the stack at 5000 K, held it at 3200 K for 4.5 ps, cooled it to 1400 K in 9 ps and then to 100 K, and relaxed it. r²SCAN in our DFT code at 500 eV (PAW, Γ point, dipole correction) then relaxed it for up to 12 steps, towards 0.12 eV/Å. Atoms tagged 0 stayed where the potentials put them, and those tagged 2 moved as one body. The undoped stacks' and crystalline oxides' values were calculated beforehand in our DFT code, with the same PAW files. A threshold shift is the vacuum step of a blank, which is the same stack with a layer of HfO₂, less this stack's. The learned potential is poor for open 4f shells, so it melted Y in place of Dy, and only the DFT relaxation tells the two apart. There Dy is trivalent, with its 4f electrons held in the core, so their levels are left out of the gap. The blank's layer has as many cations as this one. What HSE06 adds to the blank is taken from a blank with eight. No cell was tested for whether bonds still join the silica to the hafnia.", "check_against_measurements": "At this dose the method failed its check. With La, Al and Y, mean shifts from the blank were 0.165 V off, where predicting no shift gives 0.166, though the three came out in the measured order. From the stack with no layer, which wasn't the check's zero, they were 0.05 V off. The measured values were interpolated or scaled from other doses, and the other elements and quantities are unchecked at this one. Measured with Dy alone, in other stacks: about −0.25 V from a 1 nm cap, of which an unknown share reached the interface (Van Elshocht et al., Journal of Vacuum Science and Technology B 27, 209, 2009). No measured shift was compared for Zr.", "limits": "There is no silicon channel, gate metal or fixed charge, and the layer was put at the interface by hand. The potentials have no explicit long-range electrostatics. PET-MAD's energies favour large dipoles more than r²SCAN's do, so it probably exaggerates differences between layers. The slab's free faces can set its gap. The melt's height is fixed by an assumed volume for each oxide, which the added thickness mostly repeats.", "note": "This is one small glass. Its step scatters from glass to glass by 0.6 to 1.2 V, depending on the layer, so only the mean of many is a prediction. A state's shares are as our DFT code divides it among the atoms, and another division would give other shares.", "caution": "Some of these results are doubtful; see the notes after them.", "zero_of_the_shifts": "The blank only adds HfO₂ to HfO₂, which should shift nothing, yet its vacuum step lies 0.21 ± 0.05 V from that of the stack with no layer, for an unknown cause. So the zero of these shifts is unsure by about that much, and those from the blank were mostly more negative than the measured ones. This layer's mean shift is negative from the blank and positive from the stack with no layer, so the calculation doesn't show which way it moves a threshold.", "threshold_shift_of_all_cells_V": {"mean": -0.064, "standard_error": 0.065, "cells": 128, "mean_from_the_stack_with_no_layer": 0.15}, "r2SCAN": {"vacuum_step_hafnia_less_silica_eV": -1.369, "slab_gap_eV": 4.348, "highest_filled_state_shares": {"O": 0.95, "Si": 0.0, "Hf": 0.04, "Dy": 0.0, "Zr": 0.0}, "lowest_empty_state_shares": {"O": 0.36, "Si": 0.0, "Hf": 0.3, "Dy": 0.07, "Zr": 0.27}, "threshold_shift_V": -0.363, "largest_force_left_eV_per_angstrom": 0.064, "dopants": {"Dy": {"effective_coordination_number": 4.69, "oxygen_bond_angstrom": 2.217, "share_of_its_oxygens_on_Si": 0.5, "share_of_its_oxygens_on_Hf": 0.7}, "Zr": {"effective_coordination_number": 5.28, "oxygen_bond_angstrom": 2.055, "share_of_its_oxygens_on_Si": 0.36, "share_of_its_oxygens_on_Hf": 0.64}}, "Si_O_Si_bridges": 41, "oxygens_on_one_Si": 14, "O_O_bonds": 0}, "structure_from_the_learned_potentials": {"cell_angstrom": [10.5, 10.5, 28.0], "elements": "O O O O Si O O Si Si Si O O Si O O O O Si Si O O O O O Si Si O Si O O O O O Si Si Si O Si Si Si Si O O O O O O Si O O O O O O O O O O Si Si Si O O Si O O Si O O O Si O O O O O Hf O O Hf O O O O Hf O O O O O O O Hf O Hf O Hf O O Hf O O Hf Hf Hf Hf O Hf Hf O O Hf O O Hf O O O O O O Hf Hf O Hf O O O O O Hf Hf Hf O O Hf O Hf O O Hf O O O Dy Zr O O Dy Zr O O O O O", "tags": "10110100000110001001000101100101011111111000110110010101111011101001000121111222212212211111221112221112111221121212212121112112121222221221122211111111111", "positions_angstrom": [[3.297, 7.158, 9.474], [8.428, 9.501, 7.473], [1.205, 2.584, 9.669], [2.293, 4.529, 12.883], [6.46, 1.243, 5.997], [8.003, 7.86, 12.258], [7.334, 5.438, 5.714], [0.918, 10.482, 6.511], [5.293, 10.36, 8.241], [8.407, 6.592, 6.172], [3.147, 2.494, 6.08], [2.995, 4.278, 18.983], [6.846, 8.3, 11.186], [2.041, 4.934, 6.05], [6.105, 4.55, 7.963], [6.341, 0.931, 7.589], [5.064, 0.134, 9.817], [0.314, 2.493, 8.324], [7.405, 8.448, 8.169], [2.062, 0.169, 9.933], [0.814, 1.424, 7.233], [8.409, 8.034, 5.342], [5.873, 8.886, 7.78], [4.572, 5.031, 10.264], [0.693, 5.272, 6.918], [5.976, 1.386, 10.331], [6.189, 1.573, 11.923], [3.574, 0.929, 6.125], [9.287, 2.164, 8.717], [5.412, 2.723, 9.632], [3.861, 0.274, 7.601], [0.731, 9.685, 14.317], [2.281, 0.068, 5.613], [0.848, 9.729, 9.335], [4.364, 6.592, 10.575], [2.225, 6.071, 12.354], [1.437, 5.995, 10.922], [1.673, 6.865, 9.541], [8.935, 1.205, 10.0], [10.166, 2.815, 16.034], [7.675, 1.602, 12.671], [7.872, 6.982, 7.664], [10.147, 10.115, 5.562], [5.003, 0.852, 5.327], [5.877, 9.282, 12.028], [0.911, 8.238, 9.925], [0.218, 3.897, 7.582], [3.384, 3.293, 12.747], [1.04, 1.276, 12.069], [9.927, 5.966, 6.147], [1.153, 6.205, 8.145], [9.178, 7.782, 14.763], [7.592, 0.254, 5.336], [3.687, 6.721, 12.045], [3.555, 4.084, 8.09], [7.402, 0.837, 9.799], [5.85, 7.139, 10.629], [4.849, 3.947, 12.85], [1.911, 1.59, 10.74], [6.264, 4.364, 6.332], [7.906, 7.434, 13.834], [9.987, 10.467, 9.854], [1.696, 6.856, 13.668], [4.898, 4.13, 9.004], [8.86, 1.822, 11.528], [6.743, 2.852, 5.882], [3.355, 4.049, 6.465], [3.195, 2.411, 11.359], [0.94, 9.397, 7.715], [4.732, 4.597, 5.776], [8.635, 9.6, 5.864], [7.598, 8.641, 9.781], [4.549, 9.483, 20.858], [0.944, 7.584, 16.082], [9.991, 4.118, 15.119], [4.261, 8.006, 14.993], [7.185, 5.728, 18.592], [7.318, 0.736, 22.618], [2.02, 9.481, 20.652], [0.778, 2.483, 22.24], [7.318, 7.739, 22.629], [7.63, 6.532, 16.771], [7.318, 4.232, 22.624], [4.875, 4.237, 22.666], [4.586, 0.419, 17.074], [4.874, 7.731, 22.669], [4.553, 2.485, 20.853], [5.314, 5.062, 15.633], [8.544, 0.706, 19.107], [8.513, 4.249, 19.055], [3.773, 2.401, 17.139], [5.304, 6.242, 18.01], [6.023, 2.484, 22.246], [9.796, 9.482, 20.861], [1.662, 0.93, 13.854], [3.06, 7.782, 19.002], [7.676, 2.436, 18.453], [4.876, 0.736, 22.669], [7.269, 5.992, 20.669], [6.022, 9.483, 22.25], [2.82, 9.735, 16.667], [5.763, 8.98, 17.374], [5.179, 9.572, 13.874], [0.773, 5.984, 22.242], [2.096, 2.265, 18.454], [2.238, 8.51, 14.926], [0.088, 1.525, 15.078], [3.435, 7.733, 21.137], [6.017, 5.984, 22.25], [0.09, 5.719, 17.544], [0.989, 3.124, 16.984], [8.682, 7.735, 21.151], [3.384, 0.604, 18.967], [7.268, 9.485, 20.664], [4.37, 4.393, 17.367], [4.552, 5.985, 20.85], [10.13, 4.237, 22.671], [3.18, 9.993, 13.662], [2.071, 7.736, 22.616], [5.303, 0.463, 15.251], [9.798, 5.987, 20.857], [1.799, 6.264, 18.541], [7.424, 9.622, 18.486], [6.183, 3.855, 18.138], [3.438, 4.234, 21.134], [0.507, 8.025, 18.581], [6.279, 0.916, 18.06], [2.025, 2.486, 20.652], [8.227, 7.658, 18.973], [2.071, 4.23, 22.609], [5.694, 7.26, 16.269], [3.44, 0.734, 21.135], [8.686, 4.236, 21.149], [10.131, 0.735, 22.669], [9.8, 2.487, 20.857], [0.776, 9.481, 22.242], [0.866, 0.732, 18.402], [8.688, 0.735, 21.146], [2.071, 0.731, 22.606], [7.41, 5.898, 13.767], [1.865, 9.525, 18.529], [2.022, 5.99, 20.656], [10.129, 7.732, 22.673], [7.273, 2.489, 20.663], [9.225, 10.154, 15.018], [6.338, 4.326, 14.047], [7.575, 2.847, 13.701], [8.765, 9.403, 17.021], [1.126, 5.377, 15.442], [9.593, 7.449, 17.081], [7.867, 0.252, 13.512], [6.696, 8.266, 14.616], [2.826, 5.676, 16.84], [3.011, 2.398, 14.037], [8.809, 2.368, 16.817]]}, "structure_after_r2SCAN": {"cell_angstrom": [10.5, 10.5, 28.0], "elements": "O O O O Si O O Si Si Si O O Si O O O O Si Si O O O O O Si Si O Si O O O O O Si Si Si O Si Si Si Si O O O O O O Si O O O O O O O O O O Si Si Si O O Si O O Si O O O Si O O O O O Hf O O Hf O O O O Hf O O O O O O O Hf O Hf O Hf O O Hf O O Hf Hf Hf Hf O Hf Hf O O Hf O O Hf O O O O O O Hf Hf O Hf O O O O O Hf Hf Hf O O Hf O Hf O O Hf O O O Dy Zr O O Dy Zr O O O O O", "tags": "10110100000110001001000101100101011111111000110110010101111011101001000121111222212212211111221112221112111221121212212121112112121222221221122211111111111", "positions_angstrom": [[3.29, 7.177, 9.462], [8.428, 9.501, 7.473], [1.228, 2.539, 9.653], [2.343, 4.365, 12.775], [6.46, 1.243, 5.997], [8.01, 7.657, 12.186], [7.334, 5.438, 5.714], [0.918, 10.482, 6.511], [5.293, 10.36, 8.241], [8.407, 6.592, 6.172], [3.147, 2.494, 6.08], [2.959, 3.852, 18.8], [6.881, 8.197, 11.141], [2.041, 4.934, 6.05], [6.105, 4.55, 7.963], [6.341, 0.931, 7.589], [5.068, 0.132, 9.814], [0.314, 2.493, 8.324], [7.405, 8.448, 8.169], [2.083, 0.088, 9.866], [0.814, 1.424, 7.233], [8.409, 8.034, 5.342], [5.873, 8.886, 7.78], [4.525, 5.01, 10.262], [0.693, 5.272, 6.918], [5.995, 1.373, 10.32], [6.241, 1.473, 11.912], [3.574, 0.929, 6.125], [9.287, 2.164, 8.717], [5.441, 2.733, 9.651], [3.861, 0.274, 7.601], [0.708, 9.409, 14.126], [2.281, 0.068, 5.613], [0.834, 9.678, 9.326], [4.354, 6.578, 10.542], [2.245, 5.909, 12.267], [1.463, 5.89, 10.844], [1.676, 6.844, 9.528], [8.94, 1.176, 9.976], [10.124, 2.472, 15.909], [7.729, 1.401, 12.648], [7.872, 6.982, 7.664], [10.147, 10.115, 5.562], [5.003, 0.852, 5.327], [5.915, 9.169, 11.985], [0.883, 8.192, 9.933], [0.218, 3.897, 7.582], [3.402, 3.105, 12.68], [1.049, 1.15, 11.989], [9.927, 5.966, 6.147], [1.153, 6.205, 8.145], [9.166, 7.44, 14.678], [7.592, 0.254, 5.336], [3.675, 6.663, 12.021], [3.555, 4.084, 8.09], [7.411, 0.814, 9.763], [5.851, 7.09, 10.539], [4.876, 3.728, 12.758], [1.927, 1.493, 10.674], [6.264, 4.364, 6.332], [7.9, 7.129, 13.726], [9.988, 10.439, 9.823], [1.608, 6.625, 13.561], [4.898, 4.13, 9.004], [8.881, 1.763, 11.511], [6.743, 2.852, 5.882], [3.355, 4.049, 6.465], [3.241, 2.244, 11.286], [0.94, 9.397, 7.715], [4.732, 4.597, 5.776], [8.635, 9.6, 5.864], [7.637, 8.612, 9.771], [4.478, 9.036, 20.667], [0.933, 7.331, 16.027], [9.996, 3.746, 14.956], [4.185, 7.66, 14.862], [7.112, 5.292, 18.397], [7.247, 0.29, 22.426], [1.95, 9.035, 20.46], [0.707, 2.037, 22.049], [7.247, 7.292, 22.438], [7.547, 6.127, 16.593], [7.247, 3.785, 22.433], [4.804, 3.791, 22.475], [4.53, 0.021, 16.963], [4.804, 7.285, 22.478], [4.483, 2.039, 20.662], [5.251, 4.746, 15.474], [8.486, 0.282, 18.922], [8.449, 3.814, 18.866], [3.689, 1.976, 16.972], [5.232, 5.808, 17.862], [5.952, 2.037, 22.055], [9.726, 9.036, 20.67], [1.678, 0.674, 13.734], [2.983, 7.332, 18.787], [7.622, 2.01, 18.261], [4.805, 0.289, 22.478], [7.198, 5.545, 20.477], [5.951, 9.036, 22.058], [2.768, 9.399, 16.51], [5.665, 8.577, 17.247], [5.125, 9.238, 13.796], [0.702, 5.537, 22.051], [2.024, 1.83, 18.292], [2.175, 8.243, 14.804], [0.13, 1.19, 14.992], [3.364, 7.287, 20.946], [5.947, 5.538, 22.058], [0.015, 5.348, 17.283], [0.864, 2.752, 16.955], [8.611, 7.289, 20.96], [3.318, 0.153, 18.802], [7.197, 9.038, 20.473], [4.3, 3.971, 17.175], [4.481, 5.539, 20.658], [10.06, 3.791, 22.48], [3.165, 9.745, 13.562], [2.001, 7.29, 22.424], [5.32, 0.101, 15.162], [9.727, 5.54, 20.665], [1.712, 5.829, 18.35], [7.338, 9.214, 18.326], [6.136, 3.42, 17.879], [3.367, 3.788, 20.943], [0.403, 7.577, 18.492], [6.208, 0.503, 17.955], [1.954, 2.039, 20.46], [8.153, 7.223, 18.784], [2.001, 3.784, 22.418], [5.6, 6.871, 16.129], [3.369, 0.287, 20.944], [8.615, 3.789, 20.958], [10.06, 0.288, 22.478], [9.73, 2.041, 20.666], [0.706, 9.035, 22.05], [0.806, 0.283, 18.235], [8.618, 0.288, 20.955], [2.0, 0.285, 22.414], [7.47, 5.581, 13.57], [1.774, 9.068, 18.344], [1.951, 5.544, 20.465], [10.058, 7.285, 22.482], [7.203, 2.043, 20.472], [9.252, 9.873, 14.924], [6.374, 4.046, 13.953], [7.609, 2.548, 13.787], [8.667, 9.026, 16.863], [1.052, 5.115, 15.23], [9.502, 7.088, 16.942], [7.983, -0.003, 13.367], [6.642, 7.888, 14.497], [2.734, 5.232, 16.642], [2.976, 2.2, 13.948], [8.743, 1.954, 16.611]]}, "notes_on_the_results": {"known_limit": "Where our DFT code holds a lanthanide's 4f shell in the core, it uses pslibrary's PAW files with an added f projector. That projector was set by agreement with VASP, so a repeat in VASP isn't wholly independent. "}, "run_times": ["melt and quench of 2 cells with the learned potential PET-MAD, 64 runs (155 atoms): 1,913 to 5,503 s each on 4 vCPUs (AMD EPYC, Intel Xeon).", "r²SCAN relaxation in our DFT code, 128 runs (155 atoms): 96 to 713 s each on 16 vCPUs (AMD EPYC, Intel Xeon).", "HSE06 single point in our DFT code, 4 runs (155 atoms): 552 to 812 s each on 16 vCPUs (AMD EPYC)."]}